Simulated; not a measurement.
{"material": "amorphous Al₇₃Mg₂₇ oxide", "nominal_atomic_percent": {"Al": 30.87, "Mg": 11.42, "O": 57.72}, "how_its_cells_were_made": "The learned potential PET-MAD-S 1.6 cooled 6 melts of about 97 atoms (starting temperature 3000 to 3600 K) at 65 to 80 K/ps, with its pressure corrected to DFT's, to 45% of their starting temperature, and then to 300 K in a few ps. VASP, in r²SCAN+rVV10 without spin, then relaxed each glass's atoms and volume at 0 K. Springs kept the hot anions from pairing. So fast a quench leaves more disorder than a real glass has, and the composition may really crystallise or unmix.", "cells": 6, "density": {"method": "The volume that VASP's r²SCAN+rVV10 gave after the learned potential's quench.", "known_error": "It was 4% from the measured density (root mean square) in 45 oxide glasses and dense films.", "g_per_cm3": 3.0}, "thermal_conductivity": {"method": "Calculated by the harmonic theory of Allen and Feldman, in r²SCAN+rVV10 without spin, by our plane-wave PAW DFT code. That relaxed each cell's atoms again at its volume, to 0.003 eV/Å, and found its force constants by perturbation theory, at 500 eV and Γ. They were interpolated to 4×4×4 wavevectors, with the long-ranged forces of the Born charges. A mode's diffusivity sums its couplings to the others by the heat flux, and we gave that sum's delta function a Gaussian's standard deviation of 1.5 meV, which is four spacings of the lower half of the modes. The modes have Bose–Einstein statistics, and the structure is frozen at every temperature. Anharmonicity, the long free paths of sound waves, any electrons' heat and a film's interfaces are left out.", "known_error": "It usually reads low, and it failed its check on films. For about 55 bulk oxide glasses at room temperature, it gave a median 0.8 of the measured value, and 0.65 to 1.1 for eight in ten. About a quarter of those were measured as diffusivities, which we multiplied by our own heat capacities. For 19 oxide and nitride films the median was 0.8 too, but that range was 0.5 to 1.6, and it predicted the changes between one laboratory's films no better than assuming none. In–Zn and In–Ga–Zn oxides read 0.45 to 0.75, and no oxide of Hf or Zr could be checked. Other temperatures are nearly unchecked, and the cold values can be much lower still, as Si₃N₄'s was at 100 K.", "numerical_tests": "In tests on three to fourteen oxide cells each, other k-points, a higher cutoff or HSE06 moved the value at 300 K by under 2%. Twice the atoms moved Al₂O₃'s by 2%, and SiO₂'s by −1 ± 8%. VASP's force constants, with our own sum, agreed within 3% in two cells.", "at_300_k_w_per_m_k": 1.47, "its_standard_error_over_the_cells": 0.03, "by_cell_at_300_k_w_per_m_k": {"1": 1.43, "2": 1.39, "3": 1.48, "4": 1.53, "5": 1.41, "6": 1.6}, "thermal_diffusivity_at_300_k_mm2_per_s": 0.604, "by_temperature_w_per_m_k": {"100 K": 0.591, "150 K": 0.924, "200 K": 1.17, "250 K": 1.35, "300 K": 1.47, "400 K": 1.63, "500 K": 1.73, "600 K": 1.78}}, "minimum_thermal_conductivity": {"method": "Cahill and Pohl's formula, for comparison, with the speeds of sound from Voigt's averages of VASP's r²SCAN+rVV10 elastic constants. For those a learned potential proposed how the ions follow a strain.", "known_error": "For about 75 oxides and nitrides, the value at 300 K was a median 1.0 times the measured one, and 0.7 to 1.6 for eight in ten. Such cells' Young's moduli average about a fifth under the measured ones, so the speeds are probably a tenth low.", "longitudinal_and_transverse_speeds_km_per_s": [7.76, 4.25], "at_300_k_w_per_m_k": 1.4, "at_high_temperature_w_per_m_k": 1.8}, "thermodynamics": {"method": "Our harmonic sums over the same r²SCAN+rVV10 modes of our DFT code, at constant volume.", "known_error": "They weren't checked against measurements. They leave out anharmonicity, expansion, the glass transition and the configurational entropy.", "heat_capacity_j_per_g_k": {"100 K": 0.244, "150 K": 0.425, "200 K": 0.583, "250 K": 0.711, "300 K": 0.811, "400 K": 0.949, "500 K": 1.03, "600 K": 1.08}, "vibrational_entropy_at_300_k_j_per_k_and_mole_of_atoms": 14.0, "zero_point_energy_mev_per_atom": 87.3}, "vibrations": {"method": "Our sums over the same harmonic r²SCAN+rVV10 modes and Allen–Feldman diffusivities of our DFT code, with the cells pooled. A participation ratio is 1 where all atoms share a mode's energy equally.", "known_error": "They weren't checked against measurements. In four cells of various glasses, VASP's wavenumbers agreed within about 5 cm⁻¹ (root mean square). So small a cell describes the lowest band poorly, and overstates a localised mode's participation ratio.", "columns": ["per cent of the modes", "their mean diffusivity in mm²/s", "per cent of the conductivity at 300 K", "their mean participation ratio at Γ", "per cent of the infrared intensity at Γ, by the Born charges of every cell"], "by_wavenumber_per_cm": {"0 to 100": [2.6, 1.352, 8.5, 0.32, 0.6], "100 to 200": [11.8, 0.795, 22.4, 0.49, 2.7], "200 to 300": [15.6, 0.719, 24.9, 0.49, 5.3], "300 to 400": [14.8, 0.646, 19.1, 0.51, 9.3], "400 to 500": [12.5, 0.532, 11.6, 0.49, 12.4], "500 to 600": [10.9, 0.375, 6.0, 0.41, 15.0], "600 to 700": [10.7, 0.275, 3.5, 0.33, 17.7], "700 to 800": [9.7, 0.241, 2.2, 0.27, 19.6], "800 to 900": [7.8, 0.25, 1.4, 0.21, 11.7], "900 to 1000": [3.3, 0.223, 0.4, 0.1, 4.9], "1000 to 1100": [0.5, 0.129, 0.0, 0.04, 0.7]}}, "dielectric_response": {"method": "Perturbation theory in r²SCAN+rVV10 by our DFT code, on a shifted 2×2×2 mesh, with the ions' part from the harmonic modes at Γ. One soft mode can dominate that part in a cell, so these are medians over every cell.", "known_error": "These weren't themselves checked against measurements. In 356 oxide cells both constants were a median 2% above those of a method in VASP, whose static constant erred by about 25% against measured oxides. That one was 1.6 to 1.8 times too high for five of nine films with much La or Zr, and only 0.4 to 0.6 of the four highest measured constants, those of Nb₂O₅, SrTa₂O₆, LaLuO₃ and a bismuth borate.", "electronic_dielectric_constant": 2.75, "static_dielectric_constant": 8.12, "mean_born_charges_e": {"Al": 2.64, "Mg": 2.01, "O": -1.81}}, "run_times": ["r²SCAN+rVV10 relaxation, perturbation theory with a field and Allen–Feldman sums in our DFT code, 6 runs (97 to 99 atoms): 305 to 445 s each on 16 vCPUs (AMD EPYC)."]}